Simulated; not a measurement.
{"formula": "Y3Mg3Cu2Ag", "space_group": "P-62m", "property": "plasma frequency and Fermi velocity", "method": {"name": "r²SCAN", "program": "The DFT code and BoltzTraP2 26.3.1", "known_error": "In our tests on 28 metals, its plasma frequencies missed the measured ones by 13% in the median and were mostly too high, most of all in the magnets Fe and FeSn, at 1.7 and 2.6 times the measured."}, "notes": ["BoltzTraP2 interpolated the bands from 228 irreducible k-points. The sums over the Fermi surface are at 300 K, without spin–orbit coupling. The plasma frequency is Drude's, unscreened. All electrons are taken to have one mean free path λ, which isn't calculated. Correlations that make electrons heavier are left out."], "structure": {"cell": {"a": 7.503, "c": 4.074}, "sites": [["Y", "3f", 0.4183, 0, 0], ["Mg", "3g", 0.7512, 0, 0.5], ["Cu", "2d", "1/3", "2/3", 0.5], ["Ag", "1a", 0, 0, 0]], "relaxed_in": "r²SCAN", "starting_structure": "a calculated one from the Open Quantum Materials Database"}, "values": {"plasma_frequency_eV": 3.76, "rms_fermi_velocity_1e5_m_per_s": 3.89, "resistivity_times_mean_free_path_1e-16_ohm_m2": 15.1, "lowest_plasma_frequency_eV": 3.2, "highest_plasma_frequency_eV": 4.7, "resistivity_times_mean_free_path_along_best_axis_1e-16_ohm_m2": 9.05, "resistivity_times_mean_free_path_along_worst_axis_1e-16_ohm_m2": 22.7}, "ground_state": {"method": "r²SCAN", "program": "dft", "energy_above_hull_meV_per_atom": 9, "magnetic_order": "none"}, "notes_on_the_results": {"notes": ["The plasma frequency is 3.20 eV in the ab plane and 4.70 along c, with a root mean square of 3.76. On their own k-mesh, these sums have 0.79 states per eV and atom at the Fermi level.", "The resistivity times λ is 22.7 × 10⁻¹⁶ Ω m² in the ab plane and 9.05 along c, with a harmonic mean of 15.1."]}, "run_times": {"this_property": ["r²SCAN single point with band energies (9 atoms, 270 k-points, bands at 49 k-points): 21 s on 4 vCPUs (AMD EPYC).", "r²SCAN single point with band energies, 4 runs (9 atoms, 270 k-points): from 13 s (bands at 108 k-points) to 24 s (bands at 320 k-points) on 16 vCPUs (AMD EPYC), summing to 76 s.", "BoltzTraP2, band interpolation and Boltzmann transport, 3 runs (9 atoms, 6 bands): from 4 s (49 irreducible k-points) to 6 s (228 irreducible k-points) on 4 vCPUs (Intel Xeon), summing to 15 s.", "Together these used 23 vCPU-minutes."]}}